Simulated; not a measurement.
{"formula": "Ca6Ir5Al7", "space_group": "P6_3/mcm", "property": "relaxed structure and formation energy", "method": {"name": "r²SCAN", "program": "dft", "known_error": "On alloys and other crystals with few anions or none in our tests, it missed measured formation enthalpies by 0.05 eV per atom and volumes by 1.5% on average. Its competing phases and elements may have used any of our builds. Put on one zero, their energies agreed within 0.13 meV per atom in nine of ten, but about one magnetic run in fifty ended in another state."}, "notes": ["A learned potential took the relaxation's first steps, and DFT finished it. No distortion of lower symmetry was looked for, except any that an order of spins or orbitals brings, so the crystal may be unstable against one.", "The values with spin–orbit coupling rest on a further run, with no atom moved. All the others leave it out.", "The hull is built from a list of measured and predicted phases of these elements, in the same method. Most of those were relaxed by a learned potential and then loosely by DFT, which in a few left the potential's cell as it was.", "In our tests the cohesive energies of 22 transition metals missed by 0.4 eV per atom on average, and a compound carries its elements' errors in proportion.", "The states at the Fermi level are averaged over about 0.1 eV.", "A label such as Ir1 counts that element's sites, in the structure's order.", "The formation energy is relative to fcc Ca, fcc Ir and fcc Al.", "Our list of phases has no other structure of this formula, so none was compared."], "caution": "Some of these results are doubtful; see the notes after them.", "structure": {"cell": {"a": 9.485, "c": 8.593}, "sites": [["Ca", "12k", 0.3282, 0, 0.0559], ["Ir", "4d", "1/3", "2/3", 0], ["Ir", "6g", 0.8235, 0, 0.25], ["Al", "2b", 0, 0, 0], ["Al", "12j", 0.1783, 0.6848, 0.25]], "relaxed_in": "r²SCAN", "before_relaxation": {"source": "a guess, made by putting other elements into another crystal's structure, and relaxing or resizing it with learned potentials", "space_group": "P6_3/mcm", "cell": {"a": 9.49, "c": 8.584}, "sites": [["Ca", "12k", 0.328, 0, 0.0571], ["Ir", "4d", "1/3", "2/3", 0], ["Ir", "6g", 0.8228, 0, 0.25], ["Al", "2b", 0, 0, 0], ["Al", "12j", 0.1755, 0.681, 0.25]]}}, "values": {"formation_energy_eV_per_atom": -0.714, "energy_above_hull_meV_per_atom": 13, "cohesive_energy_eV_per_atom": 4.78, "band_gap_eV": 0.0, "states_at_fermi_level_per_eV_per_atom": 0.73, "unenhanced_sommerfeld_coefficient_mJ_per_K2_per_mol_of_atoms": 1.72, "density_g_per_cm3": 6.9, "volume_Å3_per_atom": 18.6, "magnetic_order": "none", "formation_energy_with_spin_orbit_eV_per_atom": -0.71, "band_gap_with_spin_orbit_eV": 0.0, "states_at_fermi_level_with_spin_orbit_per_eV_per_atom": 0.57, "dimensions_of_bonding": 3, "is_polar": false, "nearest_neighbours_Å": {"Ir–Al": 2.61, "Ca–Ir": 3.0}, "neighbours": {"Ca": "5 Ir (1 at 3.00, 2 at 3.17 and 2 at 3.22 Å), 7 Al at 3.08 to 3.37 Å and 4 Ca (2 at 3.26, 1 at 3.34 and 1 at 3.40 Å)", "Ir1": "6 Al at 2.66 Å and 6 Ca at 3.22 Å [icosahedron]", "Ir2": "4 Al (2 at 2.61 and 2 at 2.72 Å), 2 Ir at 2.90 Å and 6 Ca (2 at 3.00 and 4 at 3.17 Å) [icosahedron]", "Al1": "6 Ir at 2.72 Å and 6 Ca at 3.15 Å [icosahedron]", "Al2": "3 Ir (1 at 2.61 and 2 at 2.66 Å), 3 Al (2 at 2.71 and 1 at 2.93 Å) and 6 Ca (2 at 3.08, 2 at 3.09 and 2 at 3.37 Å) [icosahedron]"}, "lowest_mixture_of_other_formulas": [{"formula": "CaIrAl2", "space_group": "Pnma", "share_of_atoms": 0.5, "formation_energy_eV_per_atom": -0.79, "structure_is_by_analogy": true}, {"formula": "CaIrAl", "space_group": "P4/nmm", "share_of_atoms": 0.417, "formation_energy_eV_per_atom": -0.751, "structure_is_from": "our own calculations"}, {"formula": "Ca5Ir", "space_group": "Pnma", "share_of_atoms": 0.083, "formation_energy_eV_per_atom": -0.237, "structure_is_from": "the Materials Project"}], "energy_above_that_mixture_meV_per_atom": 13}, "notes_on_the_results": {"notes": ["The relaxed crystal is itself among the listed phases, one built by analogy with a form of Sc₆Ir₅Al₇.", "No lower state came from starting with parallel or opposed spins.", "Spin–orbit coupling's change in the states at the Fermi level is so large that it may come from a sharp peak in the density of states, and is then unreliable."]}, "run_times": {"relaxation_and_ground_state": ["The learned potential PET-MAD, first guess at the structure, which DFT may not use (36 atoms): 18 s on 4 vCPUs (AMD EPYC).", "r²SCAN single point, 15 runs: from 8 s (36 atoms, 4×4×4 k-mesh, light settings) to 2.7 min (72 atoms, 32 k-points, spin-polarised, light settings) on 16 vCPUs, summing to 12 min.", "r²SCAN relaxation (36 atoms, 80 k-points, 5 steps): 33 s on 16 vCPUs (Intel Xeon).", "r²SCAN single point with band energies (36 atoms, 5×5×5 k-mesh, bands at 60 k-points): 31 s on 16 vCPUs (AMD EPYC).", "r²SCAN single point with density of states (36 atoms, 36 k-points, 288-point k-mesh for the density of states): 62 s on 16 vCPUs (Intel Xeon).", "r²SCAN+SOC single point with density of states (36 atoms, 36 k-points, 288-point k-mesh for the density of states): 46 s on 16 vCPUs (AMD EPYC).", "Together these used 3.9 vCPU-hours."]}}